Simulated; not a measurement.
{"formula": "Pd4Cu2Au5", "space_group": "C2/m", "property": "plasma frequency and Fermi velocity", "method": {"name": "r²SCAN", "program": "The DFT code and BoltzTraP2 26.3.1", "known_error": "In our tests on 28 metals, its plasma frequencies missed the measured ones by 13% in the median and were mostly too high, most of all in the magnets Fe and FeSn, at 1.7 and 2.6 times the measured."}, "notes": ["BoltzTraP2 interpolated the bands from 2577 irreducible k-points. The sums over the Fermi surface are at 300 K, without spin–orbit coupling. The plasma frequency is Drude's, unscreened. All electrons are taken to have one mean free path λ, which isn't calculated. Correlations that make electrons heavier are left out."], "structure": {"cell": {"a": 19.094, "b": 2.784, "c": 6.626, "beta": 96.55}, "sites": [["Pd", "4i", 0.2258, 0, 0.8243], ["Pd", "4i", 0.4599, 0, 0.6478], ["Cu", "4i", 0.0852, 0, 0.685], ["Au", "2a", 0, 0, 0], ["Au", "4i", 0.3196, 0, 0.5306], ["Au", "4i", 0.3688, 0, 0.9618]], "relaxed_in": "r²SCAN", "starting_structure": "a calculated one from the Alexandria database"}, "values": {"plasma_frequency_eV": 5.68, "rms_fermi_velocity_1e5_m_per_s": 6.91, "resistivity_times_mean_free_path_1e-16_ohm_m2": 11.4, "lowest_plasma_frequency_eV": 5.23, "highest_plasma_frequency_eV": 6.4, "resistivity_times_mean_free_path_along_best_axis_1e-16_ohm_m2": 8.37, "resistivity_times_mean_free_path_along_worst_axis_1e-16_ohm_m2": 14.8}, "ground_state": {"method": "r²SCAN", "program": "dft", "energy_above_hull_meV_per_atom": 98, "magnetic_order": "none"}, "notes_on_the_results": {"notes": ["The plasma frequency is 6.40 eV along b, 5.34 normal to the ab plane and 5.23 along a, with a root mean square of 5.68. On their own k-mesh, these sums have 0.41 states per eV and atom at the Fermi level.", "The resistivity times λ is 8.37 × 10⁻¹⁶ Ω m² along b, 13.0 at 2° from c and 14.8 at 2° from the normal to the bc plane, with a harmonic mean of 11.4."]}, "run_times": {"this_property": ["r²SCAN single point with band energies, 11 runs (11 atoms, 270 k-points): from 17 s (bands at 450 k-points) to 47 s (bands at 644 k-points) on 16 vCPUs, summing to 5.5 min.", "BoltzTraP2, band interpolation and Boltzmann transport, 4 runs (11 atoms, 11 bands): from 11 s (138 irreducible k-points) to 36 s (2,577 irreducible k-points) on 4 vCPUs (Intel Xeon), summing to 76 s.", "Together these used 94 vCPU-minutes."]}}